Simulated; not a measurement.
{"formula": "Hf2ZrFe4Si4", "space_group": "Immm", "property": "magnetic moments under pressure", "method": {"name": "r²SCAN, from cells of slightly less and more volume with the shape and atoms relaxed, at 0 K", "program": "dft", "known_error": "In our tests of r²SCAN on three strongly magnetic metals, the net moment's fall with pressure was within 12% of the measured one in two of them, but three times too small in YFe₂, and in 29 crystals whose d ln m/d ln V was 1 or more, another meta-GGA found no magnetic order in half, and typically differed by a factor of two in the rest."}, "notes": ["The values leave out spin–orbit coupling.", "The remaining notes are on the crystal's structure and ground state.", "r²SCAN puts the magnetic metals Cr, Fe and Co too low in energy beside many of their compounds, so one that has been made can seem unstable, most of all where that element is among its competing phases.", "r²SCAN can give a metal moments that are too large, or that the real one lacks, and can choose the wrong order."], "caution": "The crystal's structure or ground state is in some doubt; see the notes after the results.", "structure": {"cell": {"a": 3.654, "b": 6.771, "c": 12.94}, "sites": [["Hf", "4i", 0, 0, 0.3767], ["Zr", "2b", 0, 0.5, 0.5], ["Fe", "8l", 0, 0.202, 0.1753], ["Si", "4g", 0, 0.3103, 0], ["Si", "4j", 0.5, 0, 0.2192]], "relaxed_in": "r²SCAN", "starting_structure": "a calculated one from the Open Quantum Materials Database"}, "values": {"log_moment_slope_with_log_volume": 1.59, "hydrostatic_bulk_modulus_GPa": 153}, "ground_state": {"method": "r²SCAN", "program": "dft", "energy_above_hull_meV_per_atom": 27, "magnetic_order": "antiferromagnetic", "kind_of_order_is_decided_in_this_method": false}, "notes_on_the_results": {"notes": ["With 2% less and more volume (steps of 0.02 in ln V), and the shape and atoms relaxed, in the same magnetic order, the pressure changes by +3.19 and −2.94 GPa, which is a bulk modulus of 153 GPa. Each 1% of volume changes a by 0.31%, b by 0.37% and c by 0.32%.", "The integral of the spin density's size, which is 0.94 μB per atom, changes by −3.26% when squeezed and by +3.10% when stretched, so d ln m/d ln V is 1.59.", "The remaining notes are on the crystal's structure and ground state.", "The magnetic order is undecided, since the lowest states are too close to rank with confidence.", "Against the structure on which the magnetic orders were first compared, the lowest one's relaxation strains the crystal by up to 2.6%."]}, "run_times": {"this_property": ["r²SCAN relaxation in a fixed cell, 6 runs (11 atoms, 648 k-points, spin-polarised): from 54 s (2 steps) to 2.1 min (4 steps) on 16 vCPUs (Intel Xeon), summing to 8.6 min."]}}